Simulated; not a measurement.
{"formula": "Sr3(PO4)2", "space_group": "R-3m", "property": "point defect", "of": {"defect": "interstitial H"}, "method": {"name": "HSE06 supercell at one k-point, with the atoms held where r²SCAN left them after a search in PBEsol, and corrected for its size", "program": "VASP 6.6.1, with our DFT code for the band gap and the permittivities, and pydefect 0.10.1 for the correction", "known_error": "Hydrogen's levels were 0.09 eV from measured ones on average in eight semiconductors, though in wide gaps it came out deep where a shallow state is also seen."}, "notes": ["Charges from +1 to −1 were calculated, in a supercell of 78 atoms whose images lie 10.6 Å apart. There, at one mean-value k-point, away from Γ, VASP relaxed eleven defect structures with PBEsol, and then, with r²SCAN, the best at each charge that the defect held. A relaxation stops, often at its first step in the second functional, once it is predicted to gain under 4 meV more in the first or 8 meV in the second, and that gain is counted. One that runs out of steps may have up to 50 meV left. The size correction (after Kumagai and Oba) uses a static permittivity of 8.3 to 19.8 by axis.", "Only its likeliest places were calculated, so a lower one may have been missed. Only the nearest neighbours are listed, so longer bonds may be left out.", "The remaining notes are on the crystal's structure and ground state.", "The gap in r²SCAN is typically 20 to 30% too narrow, by our tests."], "caution": "Some of these results are doubtful; see the notes after them.", "values": {"host_band_gap_eV": 7.44, "stable_charges": [1, -1], "transition_levels": [{"charges": "+1/-1", "above_valence_band_eV": 4.85, "below_conduction_band_eV": 2.58}]}, "structure": {"cell": {"a": 5.391, "c": 19.821}, "sites": [["Sr", "3a", 0, 0, 0], ["Sr", "6c", 0, 0, 0.2066], ["P", "6c", 0, 0, 0.4067], ["O", "6c", 0, 0, 0.3294], ["O", "18h", 0.156, 0.844, 0.5668]], "relaxed_in": "r²SCAN", "starting_structure": "a measured one from the Crystallography Open Database"}, "ground_state": {"method": "r²SCAN", "program": "our DFT code", "energy_above_hull_meV_per_atom": 0, "magnetic_order": "none"}, "notes_on_the_results": {"notes": ["VASP then ran HSE06 on three of the defect's structures and on the perfect cell, with the atoms held. Those are the states that were stable in r²SCAN or might become so, and the hybrid hasn't tested any other charge. The valence-band top is the perfect cell's highest level, moved by r²SCAN's step from its k-point to the true top, and the gap of 7.4 eV is HSE06's by our DFT code.", "As the Fermi level rises through the gap, the defect's charge goes from +1 to −1. (+1/−1) lies 4.85 eV above the valence-band top and 2.58 eV below the conduction-band bottom. It takes more than one electron at once (negative U), and there the charge 0 lies 1.18 eV higher.", "Counting from the valence-band top, the study from r²SCAN's energies, in the same gap, has (+1/−1) at 4.79 eV.", "At a charge of +1, it has 1 O at 1.10 Å. At a charge of −1, it has 1 P at 1.52 Å and 1 Sr at 2.34 Å.", "HSE06 often makes so wide a gap too narrow, by a few tenths of an eV or, in the widest, by over 2 eV, so levels may lie further from one edge or both than is given, and one just inside the true gap may be missed."]}, "run_times": {"this_property": ["Our DFT code, r²SCAN single point (13 atoms, 108 k-points): 6 s on 4 vCPUs (AMD EPYC).", "Our DFT code, HSE06 single point with band energies (13 atoms, 36 k-points, bands at 3 k-points): 30 s on 16 vCPUs (AMD EPYC).", "Our DFT code, r²SCAN single point with band energies (13 atoms, 128 k-points, bands at 4 k-points): 10 s on 4 vCPUs (AMD EPYC).", "Our DFT code, r²SCAN DFPT Γ-point phonons, permittivity and Born charges with their ground state (13 atoms, 108 k-points, further k-points of its own for the field's response): 18 s on 16 vCPUs (AMD EPYC).", "pydefect, finite-size charge corrections, 13 runs: 2 to 3 s each on 4 vCPUs (AMD EPYC), summing to 28 s.", "Its runs, timed or not, include those on the perfect crystal, and the semilocal search for the defect's structures."]}}